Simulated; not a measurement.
{"formula": "Mn3Ir", "space_group": "P4/mmm", "property": "orbital make-up of the electronic states", "method": {"name": "r²SCAN, with Löwdin's projections of the states", "program": "our DFT code", "known_error": "In our tests on 61 crystals, our DFT code and VASP agreed within 0.05 eV on a centre and 1 point on a share nine times in ten, but another choice of orbitals often changes a share by 10 to 60% of itself, and typically moves a centre by 0.1 eV, or by 0.3 for an early metal's d and 0.7 for a metal's p."}, "notes": ["Our DFT code projects the states on free atoms' orbitals, made orthogonal by Löwdin's method, and our own script averages over energy, so counts and shares are approximate.", "A shell's centre is the mean energy of the middle 80% of its filled states, over all its element's atoms, and its marks are the means around their 10% and 90% points. Its count includes its share of the bonds, so a formally empty shell has one too.", "Energies are from the Fermi level, and states are counted down to −12 eV. A shell may have gaps between its marks, so its centre is a mean and needn't be a level. Weight in a distant band can pull a mark far out, and the centre too.", "Densities of states are of both spins, and are converged to about 5%, except beside narrow peaks and in dips. Those at the Fermi level are averaged over about 0.1 eV, so beside a steep edge they take in its tail.", "The rest of the states lies in shells that aren't named, such as most elements' outer s, or in no orbital, as between the atoms. Most metals' empty p shells aren't projected on, so their neighbours' counts and shares take in part of that weight.", "These states are calculated without spin–orbit coupling, which would split Ir 5d.", "The remaining notes are on the crystal's structure and ground state.", "r²SCAN can give a metal moments that are too large, or that the real one lacks, and can choose the wrong order.", "r²SCAN's large moments on Mn made several metals' volumes over 5% too large in our tests."], "caution": "The crystal's structure or ground state is in some doubt; see the notes after the results.", "structure": {"cell": {"a": 3.859, "c": 3.732}, "sites": [["Mn", "1a", 0, 0, 0], ["Mn", "2e", 0, 0.5, 0.5], ["Ir", "1c", 0.5, 0.5, 0]], "relaxed_in": "r²SCAN", "starting_structure": "a calculated one from the Alexandria database"}, "values": {"filled_shells": {"Mn 3d": {"electrons_per_atom": 5.6, "centre_eV": -3.26, "lower_mark_eV": -5.0, "upper_mark_eV": -1.2}, "Ir 5d": {"electrons_per_atom": 8.2, "centre_eV": -3.11, "lower_mark_eV": -5.1, "upper_mark_eV": -1.2}}, "states_at_the_fermi_level_per_eV_per_atom": 0.37, "mean_states_per_eV_per_atom_in_ranges_from_the_fermi_level": {"−1.5 to 0 eV": 0.71, "−0.3 to 0 eV": 0.39, "0 to 0.3 eV": 0.41, "0 to 1.5 eV": 0.88}, "shares_at_the_fermi_level_percent": {"Mn 3d": 64, "Ir 5d": 15, "the rest": 20}, "states_at_the_fermi_level_per_eV_per_atom_of_its_element": {"Mn 3d": 0.32, "Ir 5d": 0.23}}, "ground_state": {"method": "r²SCAN", "program": "our DFT code", "energy_above_hull_meV_per_atom": 0, "magnetic_order": "ferrimagnetic"}, "notes_on_the_results": {"notes": ["Within 1.5 eV of the Fermi level the density of states, per eV and atom and averaged over about 0.1 eV, is highest (1.36) at the upper end of that range. Within 1.5 eV of the Fermi level it is lowest (0.37) at −0.05 eV.", "The remaining notes are on the crystal's structure and ground state.", "The crystal's relaxation moved far from the starting structure.", "The crystal's relaxation began in space group Cmmm with 4 atoms in the primitive cell, and ended within 0.03 Å of the higher symmetry of space group P4/mmm.", "A non-collinear magnetic order, of which none was calculated, is likely to be lower."]}, "run_times": {"this_property": ["Our DFT code, r²SCAN single point with density of states (4 atoms, 810 k-points, 5,202-point k-mesh for the density of states, spin-polarised): 60 s on 4 vCPUs (AMD EPYC)."]}}